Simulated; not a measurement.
{"formula": "SrCa3Pd2", "space_group": "C2/m", "property": "optical response and colour of a metal", "method": {"name": "r²SCAN+rVV10", "program": "dft", "known_error": "In our tests on 21 metals, its reflectance near 633 nm missed the measured one by 4 percentage points in the median, but by 19 to 28 in copper, TiN and AuAl₂, and in an earlier test by 38 in VN."}, "notes": ["The spectrum is that of independent particles, without local fields or spin–orbit coupling. The free electrons' damping isn't calculated, but taken as 0.1 eV. The transitions between bands are smeared by 0.1 eV, and their lifetimes, which would smooth peaks and dips, are left out.", "A reflectance is a flat surface's at normal incidence, and the colour is that of its mirror reflection in daylight. They and ε are means over polarisations. The film is free-standing and has that mean ε, and the sunlight is AM1.5G. The sphere is far smaller than the wavelength, and a value for a range is a mean over photon energy.", "Local fields would change ε most for light polarised perpendicular to its layers.", "The lowest plasmon is taken as the first energy at which ε₁ rises through zero with an ε₂ under 2, or under 5 if that zero is sharp. The strongest peak of energy loss can lie far higher. Over 8 eV ε₁ often grazes zero, so the plasmon can be many eV wide, and another zero could have counted. Its energy hasn't been tested against measurement."], "values": {"unscreened_plasma_energy_of_free_electrons_eV": 2.87, "least_unscreened_plasma_energy_over_polarisations_eV": 2.72, "polarisation_of_plasmon_and_onset": "in the direction in which the crystal conducts best", "lowest_plasmon_eV": 8.52, "interband_onset_eV": null, "reflectance_percent": {"450 nm": 39, "550 nm": 59, "633 nm": 64, "650 nm": 64}, "permittivity_at_633_nm": {"ε1": -7.3, "ε2": 7.8}, "interband_ε2": {"0.5 eV": 71, "0.75 eV": 55, "1 eV": 27, "1.25 eV": 18, "1.5 eV": 12, "2 eV": 7.2, "3 eV": 4.4, "5 eV": 2.8}, "plasmonic_quality_−ε1/ε2_at_633_nm": 0.93, "colour_CIELAB": {"L*": 81, "a*": -1, "b*": 19, "C*": 19}, "sunlight_absorbed_by_an_opaque_piece_percent": 37, "daylight_through_a_10_nm_film_percent": 55, "width_of_hyperbolic_range_eV": 0.0, "absorption_of_a_small_sphere_in_water_um2_per_um3": {"400 to 700 nm": 45, "700 to 1350 nm": 7.4}, "mean_interband_ε2_from_800_to_2500_nm": 35}, "structure": {"cell": {"a": 17.139, "b": 4.345, "c": 12.169, "beta": 123.11}, "sites": [["Sr", "4i", 0.1519, 0, 0.2418], ["Ca", "4i", 0.1628, 0, 0.7523], ["Ca", "4i", 0.4046, 0, 0.0609], ["Ca", "4i", 0.4052, 0, 0.5474], ["Pd", "4i", 0.2298, 0, 0.0544], ["Pd", "4i", 0.2295, 0, 0.5554]], "relaxed_in": "r²SCAN+rVV10", "starting_structure": "a calculated one from the Alexandria database"}, "ground_state": {"method": "r²SCAN+rVV10", "program": "dft", "energy_above_hull_meV_per_atom": 41, "magnetic_order": "none"}, "notes_on_the_results": {"notes": ["The free electrons' plasma energy is 2.87 eV (3.1 at 49° from c, 2.8 along b and 2.7 at 16° from a). The plasmon is given for light polarised in the direction in which the crystal conducts best. That polarisation's ε₁ first rises through zero at 2.96 eV, but with an ε₂ of 4.6 that is too damped to count as a plasmon. With such a loss a zero counts only if its width is under a fifth of its energy, and this one's width is more than that energy. The lowest zero that is sharp, or has little loss, is the plasmon at 8.52 eV.", "For light polarised in the direction in which the crystal conducts best, the ε₂ of the transitions between bands is already over 1 at 0.3 eV, the lowest energy that is looked at, so no onset is given. A clear window, in which it stays under 1 just above the plasmon, is looked for only where the plasmon lies under 5 eV.", "At 633 nm, depending on the polarisation, the reflectance runs from 62 to 65%, a contrast of 3 points.", "The absorption of a small sphere of it in water has no strong, clear peak between 0.5 and 5 eV. The sphere's plasmon needs ε₁ near −3.5 and a small ε₂.", "From 3.52 eV to 4.65 eV, ε₁ is negative for one polarisation and positive for another, and that is the widest of several such stretches. But to count as hyperbolic it has to be larger in size than ε₂ in both, and no such range is 0.05 eV wide. Within that stretch it comes nearest at 4.24 eV, where ε is −1.3 + 3.3i along b and 0.72 + 4.0i at 44° from a."]}, "run_times": {"this_property": ["r²SCAN+rVV10 single point with independent-particle optics (12 atoms, 180 k-points, 239 bands, k·p interpolation between the k-points): 99 s on 16 vCPUs (AMD EPYC)."]}}